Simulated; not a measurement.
{"formula": "Ti2PtAuAl2", "space_group": "P-6m2", "property": "Bader charges", "method": {"name": "r²SCAN, with Bader's analysis of the density", "program": "our DFT code", "known_error": "In our tests on over 100 crystals, our DFT code's and VASP's mean charges of an element differed by 0.01 e in the median, and by about 0.3 e at most, in perchlorates, where our DFT code's match a calculation with all the electrons."}, "notes": ["A Bader charge is not an oxidation state: in a salt it's usually smaller, and in an alloy it also counts how the atoms share the space.", "Our own script averages the atoms' charges, and gives any maximum of the density on a bond between two like atoms of a non-metal or metalloid to those atoms.", "Electrons between the atoms, as in an electride, count as an atom's unless the density has a maximum there.", "The values leave out spin–orbit coupling.", "The remaining notes are on the crystal's structure and ground state.", "r²SCAN can give a metal moments that are too large, or that the real one lacks, and can choose the wrong order."], "values": {"mean_charges_e": {"Ti": 1.33, "Pt": -3.21, "Au": -2.77, "Al": 1.65}, "mean_basin_volumes_Å3": {"Ti": 10.8, "Pt": 29.8, "Au": 28.9, "Al": 7.5}}, "structure": {"cell": {"a": 4.394, "c": 5.697}, "sites": [["Ti", "2g", 0, 0, 0.2403], ["Pt", "1c", "1/3", "2/3", 0], ["Au", "1f", "2/3", "1/3", 0.5], ["Al", "1d", "1/3", "2/3", 0.5], ["Al", "1e", "2/3", "1/3", 0]], "relaxed_in": "r²SCAN", "starting_structure": "a calculated one from the Open Quantum Materials Database"}, "ground_state": {"method": "r²SCAN", "program": "our DFT code", "energy_above_hull_meV_per_atom": 0, "magnetic_order": "ferromagnetic"}, "run_times": {"this_property": ["Our DFT code, r²SCAN single point with Bader charges (6 atoms, 12×12×12 k-mesh, spin-polarised): 91 s on 4 vCPUs (AMD EPYC)."]}}